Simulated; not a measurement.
{"fragment": "CH2CHCH2", "formula": "C3H5", "covered_by": "CH3*, 6 in the cell, or 5.2 a nm²", "face": "NiSi₂(111)", "about": "Part of a network of reactions for the thermal atomic layer deposition of NiSi2 on itself. The slab was cut from the crystal at rev-vdW-DF2's lattice (a = 5.437 Å), and is 10.9 Å thick, with its lowest 50% of atoms held and Si outermost. In rev-vdW-DF2 it had the lowest surface energy of 18 endings of 9 low-index faces that aren't polar, each in its smallest cell, at chemical potentials midway between those of the film's equilibria with its two neighbouring solids. In rev-vdW-DF2's tests of this slab with Cl, CO and an adatom, a finer k-mesh than the energies' moved an energy of adsorption by up to 0.02 eV (2.5%), a wider cell (where the site was the same) by 0.009 eV (1.1%), and more held layers by 0.01 eV (1.2%), where the percentages are of those energies' mean size.", "method": "Plane-wave PAW DFT in our DFT code. rev-vdW-DF2 made the structures and vibrations, from starts that learned potentials proposed, and r²SCAN+rVV10, optB88-vdW and RPBE are single points on those structures. optB88-vdW is close kin to rev-vdW-DF2, so their agreement shows little. RPBE has no dispersion, so it binds large fragments too weakly, to the slab and to each other. A star marks what is adsorbed. Energies are electronic, with no zero-point energy unless they say so. PET-MAD ran with D3 dispersion. The slab is Ni36Si72, with its lowest 54 atoms held, in a cell of 1.15 nm² by 27.5 Å, with a dipole correction. Its k-mesh is 2×2 shifted for structures and 3×3 shifted for energies, which are extrapolated from a Gaussian smearing of 0.2 eV. Each energy had a search for lower electronic states. rev-vdW-DF2's also tested for a magnet, and the other methods have spin only where it found one. In a bond or a structure the slab's atoms are marked (s) and the layer's (l), and z is from the slab's highest atom under the layer alone. Atoms count as bonded within 1.22 times the sum of their covalent radii plus 0.1 Å, and hollows of different stacking aren't told apart. Wavenumbers are with the slab held still, so by the reduced mass the stretch of a bond to one of its atoms is too low, by up to about half where that atom is much the lighter. The layer is held still too, so the stretch of a heavy atom's bond to one of its light atoms can be several times too low. The layer's copies are spectators, and whatever the equation names is added to them. Every structure has that same count, which stay whole on the slab but are arranged anew, and its energy is taken against the layer alone, as its own search arranged it, which needn't be the lowest way. What is added can squeeze the spectators into the rest of a small cell, which can cost more than on a wide face at this coverage. Only a metal atom that is added, bare or in a complex, may bond to spectators, and not if one of its ligands is their like. Any other bond to one counts as another species, and so as another step. Whether such a layer would form, or last at a process's temperature, isn't tested here.", "the_layer_alone_in_rev-vdW-DF2": {"copies_by_their_bonds": {"C to 1 Si": 6}}, "known_errors": ["Against 9 binding energies of H, O and small molecules on Ru, Rh and Ir, derived from measurements, the mean absolute error was 0.33 eV (29% of the mean size) in rev-vdW-DF2, 0.49 (43%) in r²SCAN+rVV10, 0.33 (29%) in optB88-vdW and 0.29 (25%) in RPBE. In rev-vdW-DF2, all of them were too strong. RPBE's error is mostly that of NH₃ and two alkanes, which it binds too weakly or not at all. In rev-vdW-DF2, 7 differences between them of over 0.2 eV (0.61 on average) were 25% off, and 100% had the right sign. So rev-vdW-DF2 missed our pass mark (0.2 eV and 25%, with differences under 50% off and 85% right in sign). Trends between faces are barely tested. No measured case had a halogen, a precursor or a large ligand, or was on Mo or a compound.", "That check is of clean faces. Among spectators only two values were checked, water's binding among O on Ru and CO's barrier to burning among O on Rh (with 0.44 of a layer, against the measured 0.5), and the mean absolute error was 0.18 eV (20% of the mean size) in rev-vdW-DF2, 0.33 (37%) in r²SCAN+rVV10, 0.18 (21%) in optB88-vdW and 0.27 (30%) in RPBE. These are too few for a pass.", "A lower arrangement may exist. A fragment that is no step's reactant has seldom had such a start.", "Of 161 random states and tops on covered faces, a search twice as long from another seed found one lower by over 0.1 eV for 29 (18%), by 1.12 eV at most, and only a higher one for 25. It found one for 1 of the 2 that had none.", "In 14 random cases with no spin in the narrower cells, VASP's r²SCAN+rVV10 gave the saddles' heights over their two ends within 0.008 eV of this program's on average (1.0% of their mean size), and 0.04 eV at worst."], "search": "The learned potential PET-MAD relaxed 65 starts, and then 32 changes to the lowest. Another learned potential relaxed the lowest again. DFT relaxed 5 of the proposed structures.", "reaction": "3 CH4(g) → CH2CHCH2* + 3.5 H2(g)", "its_energy_eV": {"covered": {"rev-vdW-DF2": 2.64, "r²SCAN+rVV10": 2.9, "optB88-vdW": 2.52, "RPBE": 3.77, "range": "1.25 eV, 42% of their mean size (0.38 eV without RPBE)", "signs": "agree"}, "clean": {"rev-vdW-DF2": 2.2, "r²SCAN+rVV10": 2.42, "optB88-vdW": 2.13, "RPBE": 3.16}}, "rise_from_the_clean_face_eV": {"rev-vdW-DF2": 0.45, "r²SCAN+rVV10": 0.48, "optB88-vdW": 0.39, "RPBE": 0.61, "range": "0.22 eV, 46% of their mean size (0.09 eV without RPBE)", "signs": "agree"}, "in_rev-vdW-DF2": {"bonded": "C to 1 Si", "bonded_on_the_clean_face": "C to 1 Si (×3)", "bonds_to_the_slab_Å": {"C6–Si(s)": [1.94]}, "own_bonds_Å": {"C1–H2": 1.09, "C1–H3": 1.09, "C1–C4": 1.34, "C4–H5": 1.1, "C4–C6": 1.48, "C6–H7": 1.1, "C6–H8": 1.1}, "bader_charge_e": -0.6, "bader_charges_e": {"C1": -0.07, "H2": 0.01, "H3": 0.02, "C4": -0.03, "H5": 0.01, "C6": -0.58, "H7": 0.01, "H8": 0.01}, "work_function_eV": {"the_layer_alone": 4.17, "with_it": 4.1}, "to_the_nearest_spectators_Å": ["H8–H(l) 2.02", "H7–H(l) 2.09", "H7–H(l) 2.23"], "structure_Å": "C1 0.00 0.00 2.94; H2 1.03 -0.36 2.99; H3 -0.19 1.01 3.30; C4 -1.00 -0.78 2.49; H5 -2.01 -0.36 2.46; C6 -0.85 -2.15 1.94; H7 -1.69 -2.79 2.24; H8 0.08 -2.63 2.28; Si(s) -0.83 -2.17 0.00; H(l) 2.09 -2.49 2.30; H(l) -2.71 -4.62 2.35; H(l) -3.92 -2.86 2.29"}, "run_times": ["a search for a fragment's layers with the learned potential PET-MAD (180 atoms): 7,710 s on 16 vCPUs (AMD EPYC).", "anneals by molecular dynamics, and relaxations with a learned potential, and not DFT (132 atoms): 97 s on one shared H100.", "relaxations with a learned potential, and not DFT, 2 runs (132 to 140 atoms): 1 s each on one shared H100.", "rev-vdW-DF2 relaxation of a slab in our DFT code, 8 runs (132 to 140 atoms): 87 to 306 s each on 16 vCPUs (AMD EPYC, Intel Xeon).", "rev-vdW-DF2 single point on a slab in our DFT code, with a search for lower electronic states, 4 runs (132 to 140 atoms): 97 to 485 s each on 16 vCPUs (AMD EPYC, Intel Xeon).", "a search for a fragment's poses with the learned potential PET-MAD (116 atoms): 493 s on 16 vCPUs (AMD EPYC).", "a search for a fragment's poses among spectators with the learned potential PET-MAD (140 atoms): 458 s on 16 vCPUs (AMD EPYC).", "r²SCAN+rVV10 single point on a slab in our DFT code, with a search for lower electronic states, 2 runs (132 to 140 atoms): 175 to 200 s each on 16 vCPUs (AMD EPYC).", "optB88-vdW single point on a slab in our DFT code, with a search for lower electronic states, 2 runs (132 to 140 atoms): 65 to 85 s each on 16 vCPUs (AMD EPYC).", "RPBE single point on a slab in our DFT code, with a search for lower electronic states, 2 runs (132 to 140 atoms): 65 to 108 s each on 16 vCPUs (AMD EPYC, Intel Xeon).", "rev-vdW-DF2 force constants of an adsorbate by finite differences in our DFT code, 2 runs (140 atoms): 439 to 493 s each on 16 vCPUs (AMD EPYC)."]}